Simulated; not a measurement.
{"formula": "LiYb2OsO6", "space_group": "P2_1/c", "property": "relaxed structure and formation energy", "method": {"name": "r²SCAN", "program": "our DFT code", "known_error": "On oxides and halides in our tests, it missed measured formation enthalpies by 0.07 eV per atom and volumes by 1% on average. Its competing phases and elements may have used any of our builds. Put on one zero, their energies agreed within 0.13 meV per atom in nine of ten, but about one magnetic run in fifty ended in another state."}, "notes": ["The values with spin–orbit coupling rest on a further run, with no atom moved and the spins started along c. All the others leave it out. In our tests on six compounds, our DFT code and VASP differed by 0.01 eV per atom on average in the coupling's effect on the formation energy.", "The hull is built from a list of measured and predicted phases of these elements, in the same method. Most of those were relaxed by a learned potential and then loosely by DFT, which in a few left the potential's cell as it was.", "In our tests the cohesive energies of 22 transition metals missed by 0.4 eV per atom on average, and a compound carries its elements' errors in proportion.", "A label such as O1 counts that element's sites, in the structure's order.", "The formation energy is relative to bcc Li, fcc Yb, hcp Os and O₂ molecules.", "r²SCAN binds trivalent Yb too weakly, by about 0.6 eV for each Yb atom beyond its usual error, and divalent YbCl₂ by 0.4, in our tests against measurement. It also puts Yb's filled 4f levels too high, which narrows the gap of a compound of divalent Yb or closes it.", "Beside the open 4f shell of trivalent Ce, Eu or Yb, the gap in r²SCAN usually opens at the 4f levels, and was 4 to 8 times too narrow in our tests on five oxides.", "The magnetic orders were compared without spin–orbit coupling, which is strong on Os, and can change which is lowest.", "r²SCAN can choose the wrong magnetic order, or give one to a crystal that really has none."], "caution": "Some of these results are doubtful; see the notes after them.", "values": {"formation_energy_eV_per_atom": -2.51, "energy_above_hull_meV_per_atom": 0, "cohesive_energy_eV_per_atom": 5.59, "band_gap_eV": 0.15, "gap_is_direct": true, "least_direct_gap_eV": 0.15, "density_g_per_cm3": 9.57, "volume_Å3_per_atom": 11.1, "magnetic_order": "antiferromagnetic", "kind_of_order_is_decided_in_this_method": false, "net_moment_μB_per_formula_unit": 0.0, "formation_energy_with_spin_orbit_eV_per_atom": -2.533, "band_gap_with_spin_orbit_eV": 0.15, "dimensions_of_bonding": 3, "is_polar": false, "nearest_neighbours_Å": {"Os–O": 1.95, "Li–O": 2.07, "Yb–O": 2.22}, "neighbours": {"Li": "6 O (2 at 2.07, 2 at 2.10 and 2 at 2.12 Å) [LiO₆ octahedron, angles 86 to 94°]", "Yb": "8 O at 2.22 to 2.71 Å [1 more O at 3.21 Å]", "Os": "6 O (4 at 1.95 and 2 at 1.96 Å) [OsO₆ octahedron]", "O1": "1 Os at 1.95 Å, 1 Li at 2.10 Å and 3 Yb (1 at 2.26, 1 at 2.44 and 1 at 2.64 Å)", "O2": "1 Os at 1.96 Å, 1 Li at 2.12 Å and 3 Yb (1 at 2.25, 1 at 2.44 and 1 at 2.71 Å)", "O3": "1 Os at 1.95 Å, 1 Li at 2.07 Å and 2 Yb at 2.22 and 2.25 Å"}, "shortest_distances_of_other_pairs_Å": {"Yb–Os": 3.03, "Li–Yb": 3.03, "Yb–Yb": 3.67, "Li–Os": 3.77}, "lowest_mixture_of_other_formulas": [{"formula": "Yb3OsO7", "space_group": "Cmcm", "share_of_atoms": 0.733, "formation_energy_eV_per_atom": -2.756, "structure_is_by_analogy": true}, {"formula": "Li3OsO4", "space_group": "P-1", "share_of_atoms": 0.267, "formation_energy_eV_per_atom": -1.806, "structure_is_from": "our own calculations"}], "energy_above_that_mixture_meV_per_atom": -7}, "structure": {"cell": {"a": 5.238, "b": 5.626, "c": 9.104, "beta": 124.18}, "sites": [["Li", "2a", 0, 0, 0], ["Yb", "4e", 0.2252, 0.079, 0.7503], ["Os", "2d", 0.5, 0, 0.5], ["O", "4e", 0.1389, 0.183, 0.4425], ["O", "4e", 0.2594, 0.7058, 0.4336], ["O", "4e", 0.3809, 0.0455, 0.2574]], "relaxed_in": "r²SCAN", "before_relaxation": {"source": "a guess, made by putting other elements into another crystal's structure, and relaxing or resizing it with learned potentials", "space_group": "P2_1/c", "cell": {"a": 5.206, "b": 5.588, "c": 9.146, "beta": 122.59}, "sites": [["Li", "2a", 0, 0, 0], ["Yb", "4e", 0.2149, 0.0764, 0.7429], ["Os", "2d", 0.5, 0, 0.5], ["O", "4e", 0.1372, 0.1868, 0.4436], ["O", "4e", 0.2495, 0.7068, 0.4271], ["O", "4e", 0.3874, 0.0503, 0.2594]]}}, "notes_on_the_results": {"notes": ["DFT reaches this structure both by itself and after a learned potential has taken the relaxation's first steps. No distortion of lower symmetry was looked for, except any that an order of spins or orbitals brings, so the crystal may be unstable against one.", "Through its 6 O, Li shares faces with 2 Yb, edges with 4 Yb, and corners with 2 Yb and 6 Os. Through its 8 O, Yb shares faces with 1 Li and 1 Os, edges with 2 Li, 4 Yb and 2 Os, and corners with 1 Li, 6 Yb and 1 Os. Through its 6 O, Os shares faces with 2 Yb, edges with 4 Yb, and corners with 6 Li and 2 Yb.", "Learned potentials relaxed some other structures of this formula and put them higher, and DFT didn't calculate them. The nearest is in space group Fm-3m, and is estimated to lie about 160 meV per atom higher.", "The relaxed crystal is itself among the listed phases, one built by analogy with a form of LiSm₂OsO₆.", "The magnetic order is undecided, since the lowest states are too close to rank with confidence.", "The band gap is direct, at a point near k = (0.17, 0.45, −0.6). The conduction bands are as low at a point near k = (0.24, 0.48, 0.1), to within 0.01 eV. Here k is in the reciprocal axes of the conventional cell.", "Spin–orbit coupling changes the gap by at most a third, and on average narrows the direct gaps by under a third of the least one, so the bands are taken not to be inverted by it."]}, "run_times": {"relaxation_and_ground_state": ["The learned potential PET-MAD, first guess at the structure, which DFT may not use (20 atoms): 15 s on 4 vCPUs (AMD EPYC).", "Our DFT code, r²SCAN single point, 3 runs (20 atoms): from 20 s (90 k-points, light settings) to 47 s (48 k-points, spin-polarised) on 4 vCPUs (Intel Xeon), summing to 1.7 min.", "Our DFT code, r²SCAN single point, 26 runs (spin-polarised): from 14 s (20 atoms, 90 k-points, light settings) to 1.7 min (20 atoms, 180 k-points) on 16 vCPUs, summing to 17 min.", "Our DFT code, r²SCAN relaxation, 5 runs (20 atoms, spin-polarised): from 20 s (72 k-points, 5 steps) to 3.1 min (180 k-points, 7 steps) on 16 vCPUs (Intel Xeon), summing to 6.7 min.", "Our DFT code, r²SCAN single point with band energies, 3 runs (20 atoms, spin-polarised): from 36 s (60 k-points, bands at 14 k-points) to 64 s (180 k-points, bands at 93 k-points) on 16 vCPUs (Intel Xeon), summing to 2.7 min.", "Our DFT code, r²SCAN+SOC single point with band energies, 2 runs (20 atoms, 60 k-points): 62 s (bands at 14 k-points) and 97 s (with a search for the band edges over many further k-points) on 16 vCPUs (Intel Xeon).", "Together these used 7.8 vCPU-hours."]}}